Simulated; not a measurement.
{"formula": "Rb3Ag2SrF9", "space_group": "C2/m", "property": "magnetic ground state among collinear orders", "method": {"name": "r²SCAN", "program": "dft", "known_error": "On insulators without a U in our tests, it told rightly whether a magnet has a net moment or is an antiferromagnet in 124 of 135, missed measured ordered moments by 0.4 μB on average, and gave an order to 9 of 22 that really have none. Its competing phases and elements may have used any of our builds. Put on one zero, their energies agreed within 0.13 meV per atom in nine of ten, but about one magnetic run in fifty ended in another state."}, "notes": ["The moments are spins alone, and a site's is that within a sphere whose radius is about 0.4 of its atom's shortest bond.", "A label such as F2 counts that element's sites, in the structure's order."], "caution": "Some of these results are doubtful; see the notes after them.", "structure": {"cell": {"a": 10.848, "b": 6.326, "c": 7.861, "beta": 90.87}, "sites": [["Rb", "2a", 0, 0, 0], ["Rb", "4i", 0.3349, 0, 0.3115], ["Ag", "4i", 0.3325, 0, 0.8445], ["Sr", "2c", 0, 0, 0.5], ["F", "2b", 0, 0.5, 0], ["F", "4e", 0.25, 0.25, 0], ["F", "4i", 0.1644, 0, 0.6967], ["F", "8j", 0.0902, 0.2554, 0.3246]], "relaxed_in": "r²SCAN", "starting_structure": "a calculated one from the Alexandria database"}, "values": {"magnetic_order": "antiferromagnetic", "kind_of_order_is_decided_in_this_method": true, "net_moment_μB_per_formula_unit": 0.0, "site_moments_μB": {"Ag": [0.49, -0.49], "F2": [0.15, -0.15], "F4": [0.04, -0.04], "F3": [0.07, -0.07]}, "list_of_orders": [{"order": "spins opposed in none of the Ag–Ag pairs at 4.39 Å, none at 6.30 Å and all at 6.51 Å", "energy_meV_per_magnetic_atom": -0.4}, {"order": "parallel spins", "energy_meV_per_magnetic_atom": 0}, {"order": "the ground state's order (spins opposed in 1/3 of the Ag–Ag pairs at 4.39 Å, 2/3 at 6.30 Å and 1/3 at 6.51 Å)", "energy_meV_per_magnetic_atom": 2.1}, {"order": "spins opposed in 1/3 of the Ag–Ag pairs at 4.39 Å, 2/3 at 6.30 Å and 2/3 at 6.51 Å", "energy_meV_per_magnetic_atom": 2.3}]}, "ground_state": {"method": "r²SCAN", "program": "dft", "energy_above_hull_meV_per_atom": 54}, "notes_on_the_results": {"notes": ["By their coarse meshes of k-points, the list's energies can be several meV off.", "The crystal's relaxation began in space group P-3m1 with 15 atoms in the primitive cell, and didn't keep that symmetry.", "Spins are opposed in all of the Ag–Ag pairs at 4.35 Å and in none at 4.40 Å. The spins form alternating (012) layers, 1.7 Å apart. The pairs that F bridges at over 140° are Ag–F–Ag at 4.35 Å (180°), all opposed; and Ag–F–Ag at 4.40 Å (180°), all parallel.", "This is the lowest state found from ten collinear starts. The list's distances and energies, per Ag, are from rougher runs with fewer k-points, on the structure relaxed from parallel spins. With the two compared states relaxed and with the full k-points, this state lies 3.9 meV per Ag below parallel spins. The order that is lowest in the list ends 3.2 meV per Ag above this one. The list leaves out further states, from +32 up. In the list, the states at −0.4 and 0 are metals.", "Without a U, the gap in r²SCAN of a compound with moments on an open d shell can be several times too narrow."]}}